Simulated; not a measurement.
{"formula": "Mg4ZnO5", "space_group": "C2/m", "property": "Seebeck coefficient against doping and temperature", "of": {"carriers": "electrons"}, "method": {"name": "Boltzmann equation at a constant relaxation time, on r²SCAN's bands with spin–orbit coupling", "program": "The DFT code and BoltzTraP2 26.3.1"}, "notes": ["BoltzTraP2 interpolated the bands from 527 k-points that symmetry leaves distinct, and misses further points near the edges by about 2 meV.", "Each mass is that of one parabolic band with as many electrons and the same conductivity or Seebeck coefficient.", "The values without an axis are for grains of all orientations side by side. In so low a symmetry the axes are the conductivity's principal ones, which are found anew at each doping and temperature.", "While one sign of carrier conducts, the coefficient depends on how the relaxation time changes with energy, and not on its length. The second set of values has scattering in proportion to the density of states, which in doped crystals missed measurements by more, nearly always falling short, and sometimes had the wrong sign.", "The highest power factor is sought among the dopings of 10¹⁷ to 10²¹ per cm³ that give the coefficient the carriers' own sign, and leave the Fermi level within 0.5 eV of the gap.", "Doping only moves the Fermi level in the static crystal's bands, which is crude at 10²¹ per cm³. Phonon drag and polarons are left out, and whether the crystal can be so doped or so heated isn't calculated.", "The remaining notes are on the crystal's structure and ground state.", "The gap in r²SCAN is typically 20 to 30% too narrow, by our tests."], "caution": "Some of these results are doubtful; see the notes after them.", "values": {"net_doping_per_cm3": [1e+18, 1e+19, 1e+20, 1e+21], "seebeck_coefficient_microvolt_per_K": {"300 K": [-360, -174, -50, null], "600 K": [-450, -256, -95, null], "900 K": [-504, -308, -132, null]}, "seebeck_coefficient_with_scattering_by_density_of_states_microvolt_per_K": {"300 K": [-310, -134, -30, null], "600 K": [-400, -210, -61, null], "900 K": [-453, -258, -91, null]}, "seebeck_coefficient_by_axis_microvolt_per_K": {"best conducting": {"300 K": [-360, -174, -50, null], "600 K": [-450, -257, -96, null], "900 K": [-504, -308, -133, null]}, "second": {"300 K": [-360, -174, -50, null], "600 K": [-450, -256, -95, null], "900 K": [-504, -308, -132, null]}, "third": {"300 K": [-360, -174, -50, null], "600 K": [-450, -256, -95, null], "900 K": [-504, -308, -132, null]}}, "conductivity_over_relaxation_time_1e18_per_ohm_m_s": {"300 K": [0.078, 0.77, 7.2, null], "600 K": [0.076, 0.75, 7.1, null], "900 K": [0.073, 0.73, 7.0, null]}, "conductivity_over_relaxation_time_by_axis_1e18_per_ohm_m_s": {"best conducting": {"300 K": [0.079, 0.78, 7.3, null], "600 K": [0.077, 0.76, 7.2, null], "900 K": [0.074, 0.74, 7.1, null]}, "second": {"300 K": [0.078, 0.78, 7.2, null], "600 K": [0.076, 0.75, 7.1, null], "900 K": [0.073, 0.73, 7.0, null]}, "third": {"300 K": [0.077, 0.77, 7.2, null], "600 K": [0.075, 0.74, 7.0, null], "900 K": [0.073, 0.72, 6.9, null]}}, "fermi_level_above_the_conduction_band_bottom_eV": {"300 K": [-0.04, 0.03, 0.21, null], "600 K": [-0.14, -0.01, 0.2, null], "900 K": [-0.26, -0.07, 0.18, null]}, "conductivity_mass_in_electron_masses": {"300 K": [0.36, 0.36, 0.39, null], "600 K": [0.37, 0.37, 0.4, null], "900 K": [0.38, 0.39, 0.4, null]}, "seebeck_mass_in_electron_masses": {"300 K": [0.35, 0.35, 0.36, null], "600 K": [0.36, 0.36, 0.37, null], "900 K": [0.36, 0.36, 0.37, null]}, "highest_power_factor_over_relaxation_time_1e10_W_per_m_K2_s": {"300 K": 2.5, "600 K": 6.8, "900 K": 12}, "doping_at_that_power_factor_per_cm3": {"300 K": 2e+19, "600 K": 5e+19, "900 K": 1e+20}, "seebeck_coefficient_at_that_power_factor_microvolt_per_K": {"300 K": -129, "600 K": -131, "900 K": -135}, "gap_of_these_bands_eV": 4.35}, "structure": {"cell": {"a": 9.89, "b": 2.984, "c": 7.304, "beta": 119.53}, "sites": [["Mg", "4i", 0.2017, 0, 0.7996], ["Mg", "4i", 0.4016, 0, 0.602], ["Zn", "2a", 0, 0, 0], ["O", "2c", 0, 0, 0.5], ["O", "4i", 0.2013, 0, 0.303], ["O", "4i", 0.3974, 0, 0.1022]], "relaxed_in": "r²SCAN", "starting_structure": "a calculated one from the Alexandria database"}, "ground_state": {"method": "r²SCAN", "program": "dft", "energy_above_hull_meV_per_atom": 18, "magnetic_order": "none"}, "notes_on_the_results": {"notes": ["The bands have a gap of 4.35 eV, against a gap of 4.35 eV without spin–orbit coupling.", "Within 0.3 eV of their bottom, the conduction bands have minima at Γ (one valley).", "A null Seebeck coefficient at one doping is where the Fermi level would lie over 0.5 eV beyond the gap, which wasn't calculated."], "on_the_method": {"known_error": "In our only tests with gaps over 1 eV in r²SCAN, on three oxides and TiCoSb, whose gaps reach 2.2 eV, it fell short of all 14 measured coefficients, typically by a third."}}, "run_times": {"this_property": ["r²SCAN+SOC single point with band energies, 3 runs (10 atoms, 108 k-points): from 11 s (bands at 124 k-points) to 23 s (bands at 302 k-points) on 16 vCPUs (AMD EPYC), summing to 50 s.", "BoltzTraP2, band interpolation and Boltzmann transport (10 atoms, 8 bands, 527 irreducible k-points): 17 s on 4 vCPUs (AMD EPYC).", "BoltzTraP2, band interpolation and search for valleys (10 atoms, 8 bands, 527 irreducible k-points): 11 s on 4 vCPUs (AMD EPYC).", "Together these used 15 vCPU-minutes."]}}